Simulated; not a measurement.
{"formula": "Y2Cu", "space_group": "Pnma", "property": "Bader charges", "method": {"name": "r²SCAN, with Bader's analysis of the density", "program": "our DFT code", "known_error": "In our tests on over 100 crystals, our DFT code's and VASP's mean charges of an element differed by 0.01 e in the median, and by about 0.3 e at most, in perchlorates, where our DFT code's match a calculation with all the electrons."}, "notes": ["A Bader charge is not an oxidation state: in a salt it's usually smaller, and in an alloy it also counts how the atoms share the space.", "Our own script averages the atoms' charges, and gives any maximum of the density on a bond between two like atoms of a non-metal or metalloid to those atoms.", "Electrons between the atoms, as in an electride, count as an atom's unless the density has a maximum there."], "values": {"mean_charges_e": {"Y": 1.26, "Cu": -2.52}, "mean_basin_volumes_Å3": {"Y": 19.9, "Cu": 34.7}}, "structure": {"cell": {"a": 6.931, "b": 4.95, "c": 8.67}, "sites": [["Y", "4c", 0.0148, 0.25, 0.1708], ["Y", "4c", 0.14, 0.25, 0.5885], ["Cu", "4c", 0.2417, 0.25, 0.9035]], "relaxed_in": "r²SCAN", "starting_structure": "a calculated one from the Alexandria database"}, "ground_state": {"method": "r²SCAN", "program": "our DFT code", "energy_above_hull_meV_per_atom": 3, "magnetic_order": "none"}, "run_times": {"this_property": ["Our DFT code, r²SCAN single point with Bader charges (12 atoms, 280 k-points): 40 s on 4 vCPUs (AMD EPYC)."]}}